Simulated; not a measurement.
{"formula": "MnIrGa", "space_group": "P-62m", "property": "Bader charges", "method": {"name": "r²SCAN, with Bader's analysis of the density", "program": "our DFT code", "known_error": "In our tests on over 100 crystals, our DFT code's and VASP's mean charges of an element differed by 0.01 e in the median, and by about 0.3 e at most, in perchlorates, where our DFT code's match a calculation with all the electrons."}, "notes": ["A Bader charge is not an oxidation state: in a salt it's usually smaller, and in an alloy it also counts how the atoms share the space.", "Our own script averages the atoms' charges, and gives any maximum of the density on a bond between two like atoms of a non-metal or metalloid to those atoms.", "Electrons between the atoms, as in an electride, count as an atom's unless the density has a maximum there.", "The values leave out spin–orbit coupling.", "The remaining notes are on the crystal's structure and ground state.", "r²SCAN can give a metal moments that are too large, or that the real one lacks, and can choose the wrong order.", "r²SCAN's large moments on Mn made several metals' volumes over 5% too large in our tests."], "values": {"mean_charges_e": {"Mn": 0.86, "Ir": -1.3, "Ga": 0.45}, "mean_basin_volumes_Å3": {"Mn": 10.9, "Ir": 20.2, "Ga": 12.5}}, "structure": {"cell": {"a": 7.208, "c": 2.904}, "sites": [["Mn", "3f", 0.3819, 0, 0], ["Ir", "1a", 0, 0, 0], ["Ir", "2d", "1/3", "2/3", 0.5], ["Ga", "3g", 0.7107, 0, 0.5]], "relaxed_in": "r²SCAN", "starting_structure": "a calculated one from the Alexandria database"}, "ground_state": {"method": "r²SCAN", "program": "our DFT code", "energy_above_hull_meV_per_atom": 0, "magnetic_order": "antiferromagnetic"}, "run_times": {"this_property": ["Our DFT code, r²SCAN single point with Bader charges (18 atoms, 441 k-points, spin-polarised): 1.9 min on 16 vCPUs (Intel Xeon)."]}}